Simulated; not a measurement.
{"formula": "ZnTe", "space_group": "F-43m", "property": "the band gap in LAK, TASK, mTASK or HLE17, semilocal stand-ins for a hybrid", "method": {"name": "a meta-GGA made for gaps, starting from the crystal as relaxed in r²SCAN+rVV10", "program": "VASP 6.6.1", "settings": {"functional": "HLE17"}, "run_in": "HLE17", "in_general": "Each meta-GGA is self-consistent on the ground state's structure and magnetic order, without spin–orbit coupling. In our tests against measured gaps, mean errors for s–p semiconductors and wide-gap insulators were: TASK +0.1 and −0.5 eV, mTASK +0.4 and +0.5, LAK −0.2 and −2.4, HLE17 −0.3 and −1.7, and r²SCAN −0.6 and −2.5. All were low for oxides with empty d shells, and TASK averaged −0.7 in oxides and fluorides. VASP gives the levels, and our own scripts find the band edges. Any check in GPAW calls Libxc through a wrapper of our own for LAK and HLE17, and makes some of its PAW files afresh.", "caveats": ["HLE17's authors scaled its exchange and correlation empirically, partly to match semiconductors' measured band gaps, and this crystal may have been among those used."]}, "structure": {"cell": {"a": 6.082}, "sites": [["Zn", "4a", 0, 0, 0], ["Te", "4c", 0.25, 0.25, 0.25]], "relaxed_in": "r²SCAN+rVV10", "starting_structure": "a measured one from the Crystallography Open Database"}, "values": {"band_gap_in_HLE17_in_eV": 1.94, "excess_of_the_least_direct_gap_over_the_band_gap_in_HLE17_in_eV": 0}, "notes_on_the_results": {"notes": ["Band gap in HLE17, by VASP, on the structure that r²SCAN+rVV10 gave: 1.94 eV, direct, at Γ.", "Band gap in r²SCAN+rVV10 itself, by our DFT code in the ground state: 1.83 eV, direct, at Γ."]}, "run_times": {"this_calculation": ["VASP, HLE17 ground state and band-edge search (2 atoms, 6×6×6 k-mesh): 34 s on 16 vCPUs (AMD EPYC)."]}}